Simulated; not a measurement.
{"material": "amorphous B₆₇Si₁₈Li₁₅ oxide", "family": "silicate glasses and oxynitrides", "design": {"base": "B", "second": "Li", "second_percent": 15, "third": "Si", "third_percent": 18, "fourth": null, "fourth_percent": 0, "nitrogen": 0}, "nominal_atomic_percent": {"B": 27.46, "Li": 6.15, "O": 59.02, "Si": 7.38}, "method": "One cell of this glass, which learned potentials quenched from the melt and DFT then relaxed. One cell's values scatter about the glass's. Springs kept the hot anions from pairing. So fast a quench leaves more disorder than a real glass has, and the composition may really crystallise or unmix. VASP then calculated the cells in r²SCAN+rVV10 at one k-point, without spin. A cell counts as relaxed if no force is over 0.15 eV/Å. A learned potential proposes how the ions follow a strain or a field, and directions in which it slides are pinned. That can leave one cell's modulus a fifth too high. The moduli are Voigt's averages, an upper bound. Neighbours are counted within 1.32 times the cation's usual distance to its three nearest anions, and their means are over the cations. The mean bond length averages each kind of bond's median. The formation energy is from the elements' crystals and molecules, whose runs had their own cutoff and k-meshes, with no correction. The electrons' responses are plain r²SCAN's. The spectrum is of independent electrons on a finer mesh, with the empty bands raised by HSE06's shift. Tauc's line is fitted where α is 30,000 to 200,000 per cm, and no gap is given where it ends well below the cells' lowest transitions. The index is at 633 nm, from ε∞ in a finite field, with that spectrum's dispersion.", "check_against_measurements": {"summary": "Against measurements on dense films and bulk glasses of oxides and oxynitrides, this method's mean error, and its root-mean-square error in a change, were: density 1% low and 5% (45 cases); Young's modulus 18% low and 21% (29 cases); index 1% high and 3% (34 cases); dielectric constant κ 3% low and 37% (76 cases); Tauc gap 13% low and 23% (31 cases, and 1 with no value). Over amorphous materials of all sorts, they were 1% high and 2% for 50 bond lengths, and 1% high and 13% for 53 coordination numbers. No formation energy or thermal conductivity was compared.", "properties": {"density": {"bar": "met", "least_change_taken_as_resolved": "12%"}, "Young's modulus": {"bar": "missed, with an error in a change of 21% (23% among films), against a bar of 11% and 64% for predicting no change", "least_change_taken_as_resolved": "26%"}, "refractive index": {"bar": "missed, with an error in a change of 4.1% among films, against a bar of 3.5% and 19% for predicting no change", "least_change_taken_as_resolved": "7%"}, "dielectric constant κ": {"bar": "missed, with an error in a change of 37% (45% among films), against a bar of 15% and 90% for predicting no change", "least_change_taken_as_resolved": "57%"}, "Tauc gap": {"bar": "missed, with an error in a change of 23%, against a bar of 9% and 39% for predicting no change", "least_change_taken_as_resolved": "26%"}, "mean bond length": {"bar": "missed, with an error in a change of 2.7% among films, against a bar of 2% and 22% for predicting no change", "least_change_taken_as_resolved": "4%"}, "mean coordination number": {"bar": "missed, with an error in a change of 13% (15% among films), against a bar of 10% and 69% for predicting no change", "least_change_taken_as_resolved": "17%"}}}, "atoms_in_the_cell": {"B": 28, "Li": 6, "O": 61, "Si": 8}, "density_g_per_cm3": 2.221, "youngs_modulus_gpa": 47.431, "mean_coordination": 3.524, "mean_bond_length_angstrom": 1.546, "formation_energy_ev_per_atom": -2.618, "bulk_modulus_gpa": 29.625, "shear_modulus_gpa": 19.231, "failures": [], "structure_from_the_learned_potential": {"cubic_cell_side_angstrom": 10.477, "positions_angstrom": {"B": [[8.959, 10.022, 2.646], [8.223, 5.495, 6.55], [3.114, 2.876, 8.652], [4.76, 1.315, 2.093], [1.47, 5.014, 3.815], [1.736, 10.171, 10.424], [4.498, 9.878, 6.526], [8.884, 8.905, 7.962], [9.338, 5.233, 10.238], [2.39, 6.573, 7.986], [7.247, 9.061, 1.111], [0.852, 5.525, 1.438], [8.042, 6.752, 8.812], [8.533, 8.195, 4.252], [6.704, 5.373, 2.328], [3.458, 8.825, 2.682], [1.59, 5.144, 6.196], [5.584, 7.543, 2.314], [3.285, 0.228, 4.345], [8.355, 5.799, 4.045], [5.505, 2.369, 9.249], [6.801, 0.687, 3.51], [3.866, 10.17, 8.893], [6.419, 2.311, 6.853], [5.656, 0.29, 0.095], [3.943, 5.698, 6.543], [1.483, 8.057, 1.218], [5.979, 4.475, 6.288]], "Li": [[5.963, 8.39, 8.779], [9.263, 7.282, 1.577], [0.276, 7.699, 9.565], [3.467, 2.913, 5.86], [10.276, 7.088, 6.775], [7.639, 1.407, 0.922]], "O": [[9.521, 2.14, 0.681], [4.113, 10.148, 5.259], [1.322, 6.155, 7.27], [10.178, 0.136, 2.276], [7.859, 8.234, 8.541], [6.375, 7.996, 1.288], [7.245, 4.588, 6.726], [5.233, 5.591, 6.107], [3.028, 4.748, 6.267], [6.954, 10.128, 0.372], [7.736, 8.144, 5.399], [9.094, 9.359, 3.936], [0.617, 5.238, 2.806], [3.628, 6.746, 7.385], [3.768, 2.281, 2.105], [10.284, 4.898, 0.637], [8.496, 8.991, 1.668], [10.284, 1.571, 6.774], [5.699, 1.408, 3.119], [1.037, 9.062, 0.399], [0.632, 7.011, 1.23], [6.047, 1.68, 10.364], [4.74, 0.265, 1.235], [4.059, 2.095, 9.159], [1.104, 2.301, 2.444], [6.725, 6.285, 9.151], [4.716, 8.386, 2.971], [0.339, 3.014, 8.899], [6.771, 0.107, 4.758], [4.523, 5.753, 10.43], [2.907, 9.953, 3.264], [2.382, 2.345, 7.566], [8.303, 10.097, 7.047], [8.687, 6.242, 7.567], [0.73, 3.994, 6.388], [1.323, 5.76, 4.94], [7.636, 4.935, 3.271], [5.809, 3.786, 9.259], [1.305, 0.93, 0.266], [8.646, 4.189, 9.632], [6.769, 4.937, 1.049], [2.867, 1.546, 4.423], [2.685, 8.067, 1.854], [2.283, 6.689, 9.355], [5.516, 3.18, 6.174], [10.151, 8.681, 7.945], [3.652, 10.103, 7.533], [8.817, 5.612, 5.313], [9.02, 6.544, 9.912], [8.651, 1.613, 8.803], [2.467, 4.02, 3.776], [7.885, 0.603, 2.711], [6.08, 1.754, 7.994], [2.864, 4.164, 9.064], [2.748, 9.934, 9.61], [8.639, 7.05, 3.491], [7.668, 2.022, 6.307], [5.106, 10.034, 9.424], [5.765, 6.277, 2.782], [5.752, 9.303, 6.758], [2.168, 5.129, 1.007]], "Si": [[0.81, 2.747, 7.37], [8.761, 1.27, 7.231], [2.539, 2.557, 3.112], [5.996, 5.142, 10.066], [9.427, 2.768, 9.657], [2.976, 5.38, 10.145], [7.107, 9.548, 5.91], [0.272, 1.356, 1.451]]}}, "structure_relaxed_by_dft": {"cubic_cell_side_angstrom": 10.492, "positions_angstrom": {"B": [[8.957, 10.049, 2.655], [8.259, 5.504, 6.541], [3.107, 2.877, 8.663], [4.758, 1.291, 2.1], [1.479, 5.026, 3.813], [1.721, 10.217, 10.469], [4.485, 9.856, 6.553], [8.886, 8.936, 7.999], [9.359, 5.25, 10.242], [2.402, 6.597, 8.008], [7.292, 9.074, 1.092], [0.861, 5.53, 1.435], [8.054, 6.76, 8.811], [8.533, 8.207, 4.255], [6.713, 5.368, 2.301], [3.492, 8.839, 2.7], [1.597, 5.166, 6.208], [5.612, 7.555, 2.313], [3.303, 0.248, 4.36], [8.371, 5.803, 4.034], [5.506, 2.349, 9.233], [6.777, 0.669, 3.537], [3.854, 10.119, 8.922], [6.41, 2.297, 6.843], [5.676, 0.266, 0.074], [3.964, 5.715, 6.565], [1.509, 8.071, 1.242], [6.002, 4.485, 6.299]], "Li": [[5.95, 8.371, 8.743], [9.288, 7.292, 1.597], [0.27, 7.723, 9.635], [3.496, 2.922, 5.861], [10.302, 7.154, 6.821], [7.642, 1.388, 0.905]], "O": [[9.504, 2.17, 0.685], [4.112, 10.211, 5.306], [1.337, 6.197, 7.276], [10.163, 0.196, 2.318], [7.858, 8.24, 8.542], [6.426, 8.013, 1.309], [7.277, 4.599, 6.709], [5.258, 5.61, 6.136], [3.04, 4.771, 6.284], [6.986, 10.124, 0.331], [7.744, 8.15, 5.413], [9.093, 9.375, 3.942], [0.616, 5.252, 2.806], [3.649, 6.761, 7.417], [3.757, 2.251, 2.085], [10.307, 4.907, 0.625], [8.546, 9.019, 1.651], [10.291, 1.58, 6.786], [5.653, 1.373, 3.167], [1.055, 9.097, 0.448], [0.652, 7.022, 1.226], [6.057, 1.662, 10.348], [4.783, 0.247, 1.234], [4.058, 2.103, 9.172], [1.097, 2.341, 2.45], [6.743, 6.274, 9.151], [4.755, 8.405, 2.976], [0.33, 3.016, 8.911], [6.774, 0.093, 4.791], [4.539, 5.723, 10.414], [2.947, 9.972, 3.28], [2.376, 2.342, 7.571], [8.304, 10.118, 7.064], [8.711, 6.262, 7.563], [0.73, 4.02, 6.418], [1.331, 5.767, 4.944], [7.645, 4.945, 3.259], [5.839, 3.769, 9.22], [1.254, 0.956, 0.278], [8.66, 4.21, 9.631], [6.777, 4.909, 1.026], [2.869, 1.566, 4.419], [2.709, 8.075, 1.883], [2.287, 6.692, 9.38], [5.525, 3.193, 6.178], [10.159, 8.735, 8.002], [3.622, 9.997, 7.567], [8.848, 5.625, 5.299], [9.037, 6.563, 9.914], [8.648, 1.628, 8.809], [2.489, 4.04, 3.764], [7.84, 0.575, 2.71], [6.054, 1.711, 7.967], [2.843, 4.167, 9.07], [2.748, 10.014, 9.67], [8.634, 7.065, 3.486], [7.676, 2.035, 6.31], [5.107, 10.011, 9.434], [5.76, 6.268, 2.738], [5.747, 9.282, 6.774], [2.183, 5.129, 1.012]], "Si": [[0.805, 2.755, 7.381], [8.764, 1.278, 7.237], [2.545, 2.573, 3.104], [6.015, 5.117, 10.051], [9.426, 2.781, 9.666], [2.983, 5.374, 10.157], [7.107, 9.548, 5.938], [0.242, 1.401, 1.473]]}}, "run_times": ["melt and quench on the learned potential PET-MAD-S 1.6 (with VASP's single points, to correct its pressure), 6 runs (99 to 103 atoms): 2,539 to 8,258 s each on 4 vCPUs (AMD EPYC, Intel Xeon).", "r²SCAN+rVV10 relaxation in VASP, 6 runs (99 to 103 atoms): 300 to 1,458 s each on 16 vCPUs (AMD EPYC, Intel Xeon).", "r²SCAN response to a field in VASP, 4 runs (99 to 103 atoms): 634 to 1,350 s each on 16 vCPUs (AMD EPYC, Intel Xeon).", "r²SCAN response to a field in VASP (again, by damped steps, as the Born charges had missed their sum rule), 3 runs (100 to 103 atoms): 1,164 to 1,653 s each on 16 vCPUs (AMD EPYC).", "r²SCAN+rVV10 force constants in VASP, 4 runs (99 to 103 atoms): 407 to 702 s each on 16 vCPUs (AMD EPYC).", "r²SCAN+rVV10 elastic constants in VASP, 5 runs (100 to 103 atoms): 606 to 1,273 s each on 16 vCPUs (AMD EPYC, Intel Xeon).", "HSE06 levels in VASP, 4 runs (99 to 103 atoms): 105 to 154 s each on 16 vCPUs (AMD EPYC).", "r²SCAN optical spectrum in VASP, 4 runs (99 to 103 atoms): 349 to 671 s each on 16 vCPUs (AMD EPYC).", "r²SCAN+rVV10 elastic constants in VASP, with no result: 1,151 s on 16 vCPUs (AMD EPYC)."]}